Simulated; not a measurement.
{"material": "amorphous Ti₀.₆Hf₀.₄O₂ on 4H-SiC", "family": "amorphous insulators on GaN and silicon carbide", "design": {"channel": "4H-SiC", "host": "Ti", "guest": "Hf", "share": 0.4, "nitrogen": 0}, "what": "one cell of amorphous Ti₀.₆Hf₀.₄O₂", "formula": "Hf14Ti21O70", "method": "Quenched from the melt with the learned potential PET-MAD, which also gave the vibrations, and relaxed with its cell in r²SCAN (our DFT code). The gap with vibrations is from one snapshot, so its difference from the gap at rest is noisy. A gap is at Γ. It passes over one filled level for every 20 anions, and up to as many empty ones that are spread over fewer than ten atoms. The optical permittivity is from r²SCAN in VASP.", "check_against_measurements": {"summary": "Barriers for holes were compared with 18 photoemission values from three groups, mostly of simple oxides on GaN. A change of insulator within one group's values was 0.63 eV off, against 1.03 eV for predicting no change, but among the metal oxides alone it was hardly better than predicting no change. Barriers for electrons failed the same check (1.6 eV off, no better than no change), and oxynitrides, the interface's own dipole and the other properties are unchecked.", "properties": {"barrier for holes": {"bar": "missed, with an error in a change of 0.63 eV, where 0.5 was allowed and predicting no change gives 1.03", "least_change_taken_as_resolved": "0.65 eV"}}, "failed": {"barrier for electrons": "an error in a change of 1.63 eV, against a bar of 0.50 and 1.60 for predicting no change"}}, "known_limit": "Against 12 measured cases on GaN and SiC, ten of this method's conduction edges were within about 0.8 eV, as often high as low. MgO's was about 3 eV too low, and that of an oxide of Al and Ti 1.5 eV too high. So a change in the barrier for electrons between insulators was no better than predicting none.", "caveats": ["By our own rule, a cell is partly crystallised if its cations' strongest Bragg peak is over half a perfect crystal's. Glassy ones have 0.15 to 0.4 of it, and some lie between.", "The hybrid's gaps of these glasses can miss those of real films by about 2 eV either way. Silica's is 9.9 eV against a measured 8.9 (Afanas'ev and Stesmans, 2000), and MgO's barriers on GaN are 2.3 eV for holes and 0.1 for electrons, against a measured 1.2 and 2.8 (Supardan and colleagues, 2019)."], "quench_ps": 13.8, "partly_crystallised": false, "density_g_cm3": 5.536, "optical_permittivity_zz": 4.446, "gap_ev": {"r2scan": 3.626, "hse06": 4.853, "dielectric_dependent_pbe0": 5.373, "dielectric_dependent_pbe0_with_vibrations": 4.943}, "cations": {"Hf": {"anions_around": 6.143, "median_bond_angstrom": 2.095}, "Ti": {"anions_around": 5.381, "median_bond_angstrom": 1.919}}, "largest_force_left_ev_angstrom": 0.052, "structure_from_learned_potential": {"lattice_angstrom": [[11.258, 0.0, 0.0], [0.0, 11.258, 0.0], [0.0, 0.0, 11.258]], "sites_fractional": [["O", 0.6551, 0.9104, 0.7614], ["Hf", 0.1082, 0.5423, 0.5744], ["Ti", 0.2699, 0.0694, 0.3742], ["O", 0.0182, 0.4038, 0.4914], ["Hf", 0.5507, 0.5484, 0.1397], ["Hf", 0.0138, 0.4421, 0.8912], ["O", 0.9237, 0.9939, 0.5031], ["O", 0.9621, 0.8605, 0.9767], ["O", 0.479, 0.0501, 0.8494], ["O", 0.9313, 0.9825, 0.2688], ["O", 0.9643, 0.2591, 0.8823], ["O", 0.3914, 0.9666, 0.3288], ["O", 0.0608, 0.0255, 0.8046], ["Ti", 0.3827, 0.336, 0.489], ["O", 0.5848, 0.1782, 0.2848], ["Ti", 0.4209, 0.1279, 0.9754], ["Hf", 0.4613, 0.7745, 0.3217], ["Ti", 0.7193, 0.7602, 0.1074], ["Hf", 0.29, 0.3525, 0.7643], ["Hf", 0.8175, 0.153, 0.5299], ["O", 0.7478, 0.9103, 0.0442], ["O", 0.7191, 0.0546, 0.4252], ["O", 0.1618, 0.8886, 0.6145], ["O", 0.2448, 0.3804, 0.5817], ["O", 0.7682, 0.5675, 0.4949], ["Hf", 0.7982, 0.8791, 0.8599], ["Ti", 0.6183, 0.5265, 0.4402], ["O", 0.1904, 0.8879, 0.094], ["O", 0.2498, 0.1346, 0.9554], ["Ti", 0.5609, 0.3548, 0.945], ["O", 0.4291, 0.2807, 0.8691], ["O", 0.4282, 0.456, 0.0409], ["O", 0.106, 0.6008, 0.3926], ["O", 0.3792, 0.0383, 0.1002], ["O", 0.6662, 0.267, 0.8441], ["Ti", 0.2557, 0.8054, 0.5028], ["O", 0.0502, 0.0906, 0.0414], ["Ti", 0.8263, 0.6892, 0.5833], ["Ti", 0.6726, 0.2286, 0.1651], ["O", 0.2401, 0.6672, 0.6105], ["O", 0.8987, 0.5134, 0.2924], ["O", 0.8052, 0.773, 0.2427], ["O", 0.53, 0.026, 0.5895], ["Ti", 0.8182, 0.4551, 0.1513], ["Ti", 0.0983, 0.1538, 0.8853], ["O", 0.7087, 0.8234, 0.5417], ["O", 0.3005, 0.6777, 0.9716], ["O", 0.5167, 0.4181, 0.509], ["O", 0.0958, 0.5862, 0.9489], ["Ti", 0.271, 0.5151, 0.9995], ["O", 0.163, 0.9363, 0.4001], ["O", 0.5448, 0.6659, 0.4316], ["O", 0.3923, 0.1795, 0.4252], ["O", 0.7697, 0.3215, 0.4821], ["O", 0.9109, 0.7592, 0.4384], ["Ti", 0.0637, 0.8809, 0.7354], ["O", 0.7331, 0.5911, 0.1036], ["Hf", 0.5411, 0.1569, 0.7262], ["Ti", 0.2146, 0.0415, 0.0995], ["O", 0.7131, 0.6593, 0.7035], ["O", 0.33, 0.5226, 0.8015], ["O", 0.1828, 0.1121, 0.2485], ["Ti", 0.821, 0.1988, 0.8075], ["O", 0.0343, 0.7094, 0.1776], ["O", 0.933, 0.4288, 0.0554], ["O", 0.7819, 0.1305, 0.1111], ["O", 0.4205, 0.2625, 0.6501], ["O", 0.4079, 0.8384, 0.5132], ["O", 0.4591, 0.7761, 0.7338], ["O", 0.8526, 0.4872, 0.8298], ["Hf", 0.314, 0.6969, 0.7871], ["Ti", 0.7289, 0.5846, 0.8419], ["Ti", 0.029, 0.0388, 0.3942], ["O", 0.7515, 0.7212, 0.932], ["O", 0.1739, 0.2148, 0.7427], ["O", 0.157, 0.1403, 0.4858], ["O", 0.544, 0.2108, 0.0485], ["O", 0.5954, 0.5066, 0.8915], ["O", 0.7167, 0.1442, 0.6756], ["O", 0.2121, 0.5208, 0.1511], ["O", 0.3102, 0.4347, 0.3735], ["O", 0.5645, 0.7374, 0.1517], ["O", 0.6048, 0.8923, 0.3352], ["Ti", 0.5671, 0.8619, 0.6416], ["Hf", 0.1041, 0.755, 0.0148], ["Hf", 0.901, 0.0045, 0.0916], ["Ti", 0.2611, 0.5656, 0.2968], ["O", 0.4136, 0.6101, 0.2388], ["O", 0.621, 0.4823, 0.2872], ["O", 0.6638, 0.3848, 0.0832], ["O", 0.2832, 0.7322, 0.355], ["O", 0.9716, 0.6304, 0.6272], ["O", 0.0895, 0.4311, 0.7202], ["Hf", 0.0844, 0.2644, 0.5903], ["Hf", 0.538, 0.053, 0.3981], ["O", 0.9054, 0.8358, 0.7235], ["O", 0.9541, 0.2033, 0.4111], ["Hf", 0.7852, 0.8861, 0.3882], ["O", 0.9307, 0.2074, 0.6649], ["Ti", 0.9709, 0.663, 0.3125], ["Ti", 0.8875, 0.3608, 0.3872], ["O", 0.1594, 0.7902, 0.8322], ["O", 0.1956, 0.3769, 0.928], ["O", 0.8077, 0.315, 0.2456], ["O", 0.8296, 0.0615, 0.8804]]}, "structure_after_r2scan": {"lattice_angstrom": [[10.995, 0.476, 0.23], [0.476, 11.327, -0.095], [0.23, -0.095, 11.164]], "sites_fractional": [["O", 0.6, 0.9158, 0.7257], ["Hf", 0.1093, 0.5344, 0.5727], ["Ti", 0.2601, 0.0658, 0.3832], ["O", 0.0124, 0.3953, 0.4992], ["Hf", 0.5473, 0.5654, 0.1063], ["Hf", 0.0215, 0.4407, 0.9008], ["O", 0.9142, 0.9932, 0.4923], ["O", 0.99, 0.8601, 0.983], ["O", 0.5518, 0.0428, 0.89], ["O", 0.9319, 0.972, 0.257], ["O", 0.9807, 0.2558, 0.8745], ["O", 0.3872, 0.9476, 0.3391], ["O", 0.0685, 0.0227, 0.802], ["Ti", 0.3933, 0.3343, 0.4748], ["O", 0.5796, 0.2023, 0.2932], ["Ti", 0.4488, 0.1334, 0.989], ["Hf", 0.4563, 0.7755, 0.3061], ["Ti", 0.7156, 0.775, 0.108], ["Hf", 0.3093, 0.3356, 0.754], ["Hf", 0.8036, 0.1528, 0.5286], ["O", 0.7463, 0.9253, 0.0561], ["O", 0.7087, 0.0552, 0.4231], ["O", 0.0851, 0.8492, 0.6211], ["O", 0.2536, 0.3742, 0.5745], ["O", 0.7625, 0.5583, 0.4815], ["Hf", 0.7224, 0.9216, 0.8619], ["Ti", 0.6043, 0.5491, 0.4346], ["O", 0.2331, 0.8839, 0.0862], ["O", 0.2807, 0.1073, 0.9442], ["Ti", 0.5716, 0.3573, 0.9417], ["O", 0.4568, 0.2604, 0.856], ["O", 0.4342, 0.4438, 0.0368], ["O", 0.1084, 0.591, 0.3966], ["O", 0.3982, 0.0674, 0.1264], ["O", 0.7156, 0.3078, 0.8566], ["Ti", 0.2227, 0.8081, 0.5198], ["O", 0.0695, 0.0874, 0.0395], ["Ti", 0.8141, 0.6788, 0.5767], ["Ti", 0.6776, 0.2513, 0.1781], ["O", 0.2345, 0.6504, 0.6152], ["O", 0.9091, 0.5171, 0.2859], ["O", 0.8214, 0.7608, 0.2333], ["O", 0.5089, 0.0158, 0.552], ["Ti", 0.8176, 0.4701, 0.1553], ["Ti", 0.1205, 0.1405, 0.8821], ["O", 0.7051, 0.8148, 0.53], ["O", 0.3139, 0.6582, 0.9669], ["O", 0.5182, 0.4297, 0.4918], ["O", 0.1044, 0.5791, 0.9587], ["Ti", 0.2712, 0.4976, 0.9989], ["O", 0.1554, 0.935, 0.4139], ["O", 0.5256, 0.7018, 0.4562], ["O", 0.3758, 0.1777, 0.4069], ["O", 0.7608, 0.3256, 0.5045], ["O", 0.9155, 0.7526, 0.4353], ["Ti", 0.0307, 0.8695, 0.7706], ["O", 0.743, 0.605, 0.0745], ["Hf", 0.5345, 0.1041, 0.707], ["Ti", 0.2336, 0.037, 0.0989], ["O", 0.7131, 0.6498, 0.7046], ["O", 0.3406, 0.4998, 0.7933], ["O", 0.1706, 0.0956, 0.254], ["Ti", 0.8374, 0.1984, 0.8143], ["O", 0.0773, 0.7113, 0.1898], ["O", 0.9361, 0.4115, 0.0617], ["O", 0.7979, 0.1493, 0.1287], ["O", 0.4421, 0.2479, 0.6307], ["O", 0.3514, 0.8631, 0.5803], ["O", 0.4753, 0.7288, 0.7171], ["O", 0.8693, 0.5273, 0.8523], ["Hf", 0.32, 0.6727, 0.7759], ["Ti", 0.7246, 0.6074, 0.8588], ["Ti", 0.0175, 0.0402, 0.3795], ["O", 0.7013, 0.7608, 0.9275], ["O", 0.1969, 0.2013, 0.7378], ["O", 0.1414, 0.1405, 0.4901], ["O", 0.5622, 0.2272, 0.0501], ["O", 0.593, 0.5268, 0.9106], ["O", 0.7059, 0.1338, 0.689], ["O", 0.2168, 0.502, 0.1536], ["O", 0.3235, 0.4399, 0.364], ["O", 0.5538, 0.7518, 0.1368], ["O", 0.6141, 0.8887, 0.3115], ["Ti", 0.5308, 0.8306, 0.6082], ["Hf", 0.1362, 0.7511, 0.0198], ["Hf", 0.9085, 0.0072, 0.0775], ["Ti", 0.2593, 0.57, 0.2936], ["O", 0.4002, 0.6268, 0.214], ["O", 0.6182, 0.5441, 0.2757], ["O", 0.6634, 0.4025, 0.0898], ["O", 0.2894, 0.7272, 0.3794], ["O", 0.9632, 0.6283, 0.6292], ["O", 0.0914, 0.4217, 0.7228], ["Hf", 0.0809, 0.2638, 0.609], ["Hf", 0.5343, 0.0528, 0.3733], ["O", 0.8649, 0.8588, 0.7601], ["O", 0.9333, 0.2011, 0.3954], ["Hf", 0.7897, 0.8835, 0.3814], ["O", 0.9239, 0.1979, 0.6591], ["Ti", 0.976, 0.6617, 0.3039], ["Ti", 0.8758, 0.3675, 0.4029], ["O", 0.1664, 0.7777, 0.8317], ["O", 0.2093, 0.3612, 0.9269], ["O", 0.7849, 0.3464, 0.2651], ["O", 0.8279, 0.0654, 0.899]]}, "run_times": ["r²SCAN and HSE06 on the channel's crystal in our DFT code (8 atoms): 8 s on 16 vCPUs (Intel Xeon).", "melt, quench and vibrations of the glass with PET-MAD, 6 runs (105 atoms): 894 to 1,101 s each on 4 vCPUs (Intel Xeon).", "r²SCAN relaxation of the glass in our DFT code, 6 runs (105 atoms): 194 to 494 s each on 16 vCPUs (AMD EPYC).", "levels of the glass in our DFT code, once with HSE06 and twice with dielectric-dependent PBE0, 6 runs (105 atoms): 345 to 821 s each on 16 vCPUs (AMD EPYC, Intel Xeon).", "melt and quench of the insulator on the channel with PET-MAD, 10 runs (276 atoms): 770 to 1,872 s each on 16 vCPUs (AMD EPYC, Intel Xeon).", "r²SCAN relaxation of the stack in our DFT code, 10 runs (372 atoms): 232 to 627 s each on 16 vCPUs (AMD EPYC, Intel Xeon)."]}